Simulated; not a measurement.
{"formula": "Sr2CrSbO6", "space_group": "I4/m", "property": "Mössbauer parameters", "of": {"nucleus": "121Sb"}, "method": {"name": "r²SCAN", "program": "dft", "known_error": "In our tests its isomer shifts missed 16 measured ones by 0.5 mm/s on average, and its quadrupole couplings missed 83 measured ones of various elements, three of them Sb's, by 10% in the median."}, "notes": ["Those differ slightly, which adds to the error of any difference between the runs, and can by itself fail a check.", "The parameters are for atoms at rest. Velocities are for the γ ray of 37.13 keV. They are calculated without the U, on the structure and in the magnetic order that r²SCAN+U gave. The coupling is eQVzz, for the ground level's tabulated quadrupole moment Q of −543 mb (Stone, IAEA, INDC(NDS)-0833, 2021).", "The hyperfine field rests on the calculated magnetic order, leaves out its orbital and dipolar parts, and isn't given as a value. At Sb in Pd₂MnSb it was 15% too large (Phys. Rev. C 13, OSTI 7362589).", "The isomer shift is against InSb, from the density at the nucleus by a straight line that is fitted to the measured shifts of 16 sites. In our tests that line put InSb itself at +0.47 mm/s, and not at zero. How well it ranks similar crystals hasn't been tested.", "Spin–orbit coupling is left out, which can move the gradients at and beside Sb. In our tests it moved some heavy elements' by next to nothing, and Bi's in Bi₂Se₃ by over half.", "The gradients are those of the magnetic state, whose order, uneven filling of the orbitals or slight distortion can give a site a gradient or an asymmetry that the structure's symmetry forbids.", "The remaining notes are on the crystal's structure and ground state.", "In our tests on oxides, the gap in r²SCAN with a U missed measured ones by 0.5 eV on average, and was about as often too wide as too narrow.", "r²SCAN+U can choose the wrong magnetic order, or give one to a crystal that really has none."], "structure": {"cell": {"a": 5.545, "c": 7.963}, "sites": [["Sr", "4d", 0, 0.5, 0.25], ["Cr", "2a", 0, 0, 0], ["Sb", "2b", 0, 0, 0.5], ["O", "4e", 0, 0, 0.2514], ["O", "8h", 0.2138, 0.289, 0]], "relaxed_in": "r²SCAN+U (U = 1 eV on Cr)", "starting_structure": "a calculated one from the Materials Project"}, "values": {"sites": {"Sb": {"isomer_shift_mm_per_s": 8.82, "quadrupole_coupling_mm_per_s": -0.67, "Vzz_1e21_V_per_m2": 1.53, "asymmetry": 0, "Vzz_axis": "along c (towards a neighbouring O)", "contact_hyperfine_field_T": null}}}, "ground_state": {"method": "r²SCAN+U", "program": "dft", "energy_above_hull_meV_per_atom": 0, "magnetic_order": "antiferromagnetic"}, "notes_on_the_results": {"notes": ["At Sb the calculation gives a contact hyperfine field of size 8.8 T.", "By Löwdin's projections, Sb's valence shell holds 0.89 s and 1.79 p electrons, of which the p orbital along the axis of Vzz holds 0.60 electrons, and the two across it 0.60 each on average. These counts move charge from anions to cations, so they compare only between sites with like neighbours, and to about 0.03 electron. In our tests an imbalance of under 0.2 electron followed the gradient poorly. In a few test crystals an s electron was worth about −19 mm/s of shift, and a p electron +1."]}, "run_times": {"this_property": ["r²SCAN single point (20 atoms, 36 k-points, spin-polarised): 7 s on 4 vCPUs (AMD EPYC 9R45).", "r²SCAN single point (20 atoms, 150 k-points, spin-polarised): 11 s on 16 vCPUs (AMD EPYC).", "r²SCAN single point with electric field gradients (20 atoms, 150 k-points, spin-polarised): 15 s on 16 vCPUs (AMD EPYC).", "r²SCAN single point (20 atoms, 150 k-points, spin-polarised): 18 s on 16 vCPUs (AMD EPYC).", "Together these used 12 vCPU-minutes."]}}